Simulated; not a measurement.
{"formula": "Sc2AuGa", "space_group": "P4/mmm", "property": "optical response and colour of a metal", "method": {"name": "r²SCAN", "program": "dft", "known_error": "In our tests on 21 metals, its reflectance near 633 nm missed the measured one by 4 percentage points in the median, but by 19 to 28 in copper, TiN and AuAl₂, and in an earlier test by 38 in VN."}, "notes": ["The spectrum is that of independent particles, without local fields or spin–orbit coupling. The free electrons' damping isn't calculated, but taken as 0.1 eV. The transitions between bands are smeared by 0.1 eV, and their lifetimes, which would smooth peaks and dips, are left out.", "A reflectance is a flat surface's at normal incidence, and the colour is that of its mirror reflection in daylight. They and ε are means over polarisations. The film is free-standing and has that mean ε, and the sunlight is AM1.5G. The sphere is far smaller than the wavelength, and a value for a range is a mean over photon energy.", "r²SCAN puts the filled d bands of Au too high, so any transitions from them begin too low, in a true metal by some tenths of an eV.", "The lowest plasmon is taken as the first energy at which ε₁ rises through zero with an ε₂ under 2, or under 5 if that zero is sharp. The strongest peak of energy loss can lie far higher. Over 8 eV ε₁ often grazes zero, so the plasmon can be many eV wide, and another zero could have counted. Its energy hasn't been tested against measurement."], "structure": {"cell": {"a": 4.755, "c": 3.393}, "sites": [["Sc", "2e", 0, 0.5, 0.5], ["Au", "1a", 0, 0, 0], ["Ga", "1c", 0.5, 0.5, 0]], "relaxed_in": "r²SCAN", "starting_structure": "a calculated one from the Alexandria database"}, "values": {"unscreened_plasma_energy_of_free_electrons_eV": 4.55, "least_unscreened_plasma_energy_over_polarisations_eV": 4.43, "polarisation_of_plasmon_and_onset": "none, as they are those of the mean ε", "lowest_plasmon_eV": 12.86, "interband_onset_eV": null, "reflectance_percent": {"450 nm": 43, "550 nm": 44, "633 nm": 44, "650 nm": 45}, "permittivity_at_633_nm": {"ε1": 2.5, "ε2": 14}, "interband_ε2": {"0.5 eV": 19, "0.75 eV": 17, "1 eV": 24, "1.25 eV": 19, "1.5 eV": 15, "2 eV": 13, "3 eV": 13, "5 eV": 9.2}, "colour_CIELAB": {"L*": 72, "a*": 0, "b*": 0, "C*": 1}, "sunlight_absorbed_by_an_opaque_piece_percent": 48, "daylight_through_a_10_nm_film_percent": 32, "width_of_hyperbolic_range_eV": 0.0, "absorption_of_a_small_sphere_in_water_um2_per_um3": {"400 to 700 nm": 16, "700 to 1350 nm": 7.9}, "mean_interband_ε2_from_800_to_2500_nm": 19}, "ground_state": {"method": "r²SCAN", "program": "dft", "energy_above_hull_meV_per_atom": 28, "magnetic_order": "none"}, "notes_on_the_results": {"notes": ["The free electrons' plasma energy is 4.55 eV (4.4 across c and 4.8 along c). The mean ε₁ first rises through zero at 1.63 eV, but with an ε₂ of 14 that is too damped to count as a plasmon. The lowest zero that is sharp, or has little loss, is the plasmon at 12.86 eV.", "Up to 8 eV, the mean ε₂ of the transitions between bands has a local peak of 24 at 1.0 eV. It is already over 1 at 0.3 eV, the lowest energy that is looked at, so no onset is given. A clear window, in which it stays under 1 just above the plasmon, is looked for only where the plasmon lies under 5 eV.", "At 633 nm, depending on the polarisation, it reflects 43% across c and 46% along c, a contrast of 3 points.", "The absorption of a small sphere of it in water has no strong, clear peak between 0.5 and 5 eV, but rises to 51 μm² per μm³ by 5 eV. The sphere's plasmon needs ε₁ near −3.5 and a small ε₂.", "From 4.49 eV to 5.41 eV, ε₁ is negative for one polarisation and positive for another, and that is the widest of several such stretches. But to count as hyperbolic it has to be larger in size than ε₂ in both, and no such range is 0.05 eV wide. Within that stretch it comes nearest at 4.76 eV, where ε is −0.95 + 9.2i across c and 2.5 + 11i along c."]}, "run_times": {"this_property": ["r²SCAN single point with independent-particle optics (4 atoms, 784 k-points, 392-point k-mesh for the optics, 61 bands, k·p interpolation between the k-points): 31 s on 4 vCPUs (AMD EPYC)."]}}